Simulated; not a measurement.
{"title": "Electromigration barriers: the Ca vacancy on Al4Ca(112)", "crystal": {"formula": "Al4Ca", "structure": "space group I4/mmm", "space group": "I4/mmm (139)", "r²SCAN conventional cell's edges in Å, and its angles": [4.333, 4.333, 11.192, 90.0, 90.0, 90.0]}, "face": "An ideal cut, bare and relaxed, with no search for a reconstruction or segregation. It has Al outermost. Of this plane's 3 ideal cuts it's the lowest in r²SCAN, at the exact composition. Of the 5 densest lattice planes that were compared, this has the lowest r²SCAN surface energy, as the mean of a cut's two sides. Those cuts are all between whole layers. A face with only part of its top layer wasn't among them, and can be lower.", "method": "Plane-wave PAW DFT, in a periodic slab of 80 atoms, 9.2 Å thick, with its lowest layers held, about 15 Å of vacuum and a dipole correction, at the perfect crystal's lattice at 0 K, with no spin–orbit coupling or zero-point energy. The learned potential PET-MAD proposed the starting structures, and gives none of the values. Structures and vibrations are r²SCAN's, without spin, with 0.25 eV of Gaussian smearing and k-points about 0.25 Å⁻¹ apart. Energies are single points on an interpolated mesh that is twice as fine, extrapolated from 0.15 eV of smearing to none, each with a search for lower electronic and magnetic states at 0.25 Å⁻¹. PBEsol and RPBE take those structures, scaled to their own volumes of the crystal. The smooth cutoff's middle is 360 eV in r²SCAN and 360 eV in the others.", "lab_check": "This method missed its lab check. The main method differed from 11 measured barriers of a metal's own adatom, on faces of Al, Cu, Ir, Rh and W, by 22% on average (9 too high), and gave no value for 1 more. Our limit for passing is 20%. Vacancies, formation energies and compounds' faces are unchecked.", "our_tests": "In r²SCAN, on pure metals, larger slabs moved 47 defects' easiest barriers on average by 5% of their mean size (0.29 eV at most, and 8 by over 10%), their formation energies by 10% (0.22 eV, and 22), and 39 activation energies by 4% (0.28 eV, and 7). Denser k-points moved barriers and activation energies by under 1% on average, and δD's prefactor by up to twofold. Compounds' faces weren't tested so. A search can miss a lower form or route. ", "about": "As this defect travels it carries 1 Ca atom the other way. A migration barrier is the highest saddle of the lowest route found on which the defect advances without end, over the lowest form that has the same atoms, which needn't lie on that route. How much it carries depends on its number too, so the activation energy adds its formation energy, with atoms taken from or given to the bulk. That is an effective energy at 300 °C, with the chemical potentials that the bulk's single defects set at the exact composition. δD is its number per area in equilibrium, with its vibrations' entropy, times its diffusion coefficient and an atom's volume, on a terrace with no steps or thermal expansion. Neither δD nor the activation energy is given where it forms for under 0.15 eV in this slab, since a face with so cheap a defect wouldn't stay as it was cut. Rates are from classical harmonic transition-state theory, with the forms in equilibrium with each other, and are poor for barriers under about 0.15 eV. All methods use r²SCAN's vibrations of all the free atoms, in which any mode under 0.8 THz counts as that, but for a saddle's unstable one. Diffusion is that of a walk on the listed hops. A hop with no prefactor of its own takes that of r²SCAN's limiting one, and a form with no vibrations of its own takes the entropy of r²SCAN's lowest. The walk's count of parallel paths can be threefold off. The temperatures stand for a working chip, an accelerated test and the hottest step in making its wiring, at zero pressure. The current's force isn't calculated here. Lengths are in Å, volumes in Å³, charges in e and moments in μB. Bader charges are rough, and are left out where the program found their basins unstable.", "search": {"about": "The potential tried hops of near atoms of either element into an empty site, and of two in a chain where one alone fell back. The defect had to stay within about 5 Å across, with at most three further misplaced atoms or empty sites, and no deeper than 1.6 Å. That width left out its displaced neighbours. It sought no saddle over 7 eV. r²SCAN screened the likely hops by single points, and refined the lowest routes by climbing-image elastic bands.", "on the potential": {"forms": 69, "elastic bands": 596}, "in r²SCAN": {"single points": 12, "relaxations": 1, "elastic bands": 0}}, "supercell": [[12.2559, 6.3798, 0.0], [0.0, 12.7596, 0.0], [0.0, 0.0, 24.0]], "top layers of the clean face, in r²SCAN": {"Al": {}, "Ca": {}}, "forms, with energies over each method's lowest": [{"form": 1, "energy, eV": {"r²SCAN": 0.0, "PBEsol": 0.0, "RPBE": 0.0}, "in r²SCAN": {"parts": [{"part": "Ca vacancy", "site's depth under the top": 0.6, "neighbours": {"Al": "2 at 3.18, 2 at 3.20, 2 at 3.40, 2 at 3.48, 4 at 3.51"}, "neighbours in the perfect cell": {"Al": "1 at 3.21, 1 at 3.25, 2 at 3.29, 2 at 3.38, 2 at 3.46, 2 at 3.48, 2 at 3.53"}}], "structure": {"elements, in order": "Al28Ca8Al36Ca7", "positions": [[0.0, 3.298, 6.5], [1.532, 1.2246, 7.1113], [4.596, 13.9842, 7.1113], [0.0, 5.531, 7.7227], [3.064, 1.8265, 9.1875], [4.596, 6.1329, 9.7988], [1.532, 6.1329, 9.7988], [0.0, 9.6778, 6.5], [1.532, 7.6044, 7.1113], [4.596, 7.6044, 7.1113], [0.0, 11.9108, 7.7227], [3.064, 8.2063, 9.1875], [4.596, 12.5127, 9.7988], [1.532, 12.5127, 9.7988], [6.1279, 9.6778, 6.5], [7.6599, 7.6044, 7.1113], [10.7239, 7.6044, 7.1113], [6.1279, 11.9108, 7.7227], [9.1919, 8.2063, 9.1875], [10.7239, 12.5127, 9.7988], [7.6599, 12.5127, 9.7988], [6.1279, 3.298, 6.5], [7.6599, 13.9842, 7.1113], [10.7239, 13.9842, 7.1113], [6.1279, 5.531, 7.7227], [9.1919, 14.5861, 9.1875], [10.7239, 6.1329, 9.7988], [7.6599, 6.1329, 9.7988], [3.064, 4.4145, 7.1113], [0.0, 2.943, 9.7988], [3.064, 10.7943, 7.1113], [0.0, 9.3228, 9.7988], [9.1919, 10.7943, 7.1113], [6.1279, 9.3228, 9.7988], [9.1919, 17.1741, 7.1113], [6.1279, 15.7026, 9.7988], [3.0602, 4.0835, 10.4279], [0.0009, 0.3961, 11.9284], [1.6128, 4.7747, 12.5891], [4.5196, 4.7975, 12.5696], [0.0014, 2.6894, 13.0743], [3.0948, 5.4641, 14.8471], [4.8316, 3.4584, 15.2067], [1.355, 3.4824, 15.2022], [3.0674, 14.3594, 15.6659], [3.0626, 10.461, 10.4223], [0.0003, 6.7708, 11.9076], [1.6056, 11.1663, 12.5755], [4.4858, 11.1815, 12.5877], [0.0006, 9.0886, 13.0026], [2.9863, 11.8814, 14.8326], [4.7224, 9.8577, 15.1494], [1.3769, 9.8047, 15.1622], [3.0847, 7.9116, 15.688], [9.196, 10.4633, 10.4277], [6.138, 6.7895, 11.8973], [7.7387, 11.1778, 12.5704], [10.6451, 11.1539, 12.5882], [6.1272, 9.1107, 13.005], [9.1655, 11.8437, 14.8471], [10.9056, 9.8625, 15.2022], [7.4273, 9.8394, 15.2074], [9.192, 7.9807, 15.6651], [9.1937, 16.8408, 10.4226], [6.1195, 13.1692, 11.897], [7.7719, 4.8019, 12.5888], [10.652, 17.546, 12.575], [6.1311, 15.4903, 13.0045], [9.2735, 5.5013, 14.8338], [10.8844, 16.1852, 15.1637], [7.5368, 16.237, 15.1487], [9.1762, 14.2917, 15.6869], [3.0497, 14.301, 12.4467], [3.0631, 7.9156, 12.4476], [0.0024, 6.6534, 15.1295], [9.2084, 7.9215, 12.4465], [6.163, 6.6437, 15.1078], [9.1945, 14.296, 12.4476], [6.0969, 13.0235, 15.107]]}}}], "hops, with energies likewise": [], "directions": {"along [-110]": "The search found no route that advances without end.", "across [-110]": "The search found no route that advances without end."}, "for reference, copper's vacancy on (111), calculated alike": {"migration barrier, eV": {"r²SCAN": 0.74, "RPBE": 0.63}, "activation energy, with its formation, eV": {"r²SCAN": 1.61, "PBEsol": 1.68, "RPBE": 1.35}}, "run_times": ["r²SCAN relaxation of the crystal, and its stresses in each functional, in the DFT code (5 atoms): 65 s on 16 vCPUs (AMD EPYC).", "r²SCAN relaxation of the clean face in the DFT code (20 atoms): 12 s on 16 vCPUs (AMD EPYC).", "r²SCAN relaxation (80 atoms): 22 s on 16 vCPUs (Intel Xeon).", "r²SCAN single point, with a search for lower electronic states, in the DFT code (80 atoms): 244 s on 16 vCPUs (AMD EPYC).", "PBEsol single point, with a search for lower electronic states, in the DFT code (80 atoms): 206 s on 16 vCPUs (Intel Xeon).", "RPBE single point, with a search for lower electronic states, in the DFT code (80 atoms): 167 s on 16 vCPUs (Intel Xeon).", "r²SCAN vibrations in the DFT code (80 atoms): 793 s on 16 vCPUs (Intel Xeon).", "search for forms and paths on a learned potential (79 atoms): 5,620 s on 16 vCPUs (Intel Xeon).", "r²SCAN single points on proposed structures in the DFT code, 2 runs (79 atoms): 11 to 14 s each on one H100.", "r²SCAN relaxation (79 atoms): 8 s on one H100.", "r²SCAN single point, with a search for lower electronic states, in the DFT code (79 atoms): 17 s on one H100.", "PBEsol single point, with a search for lower electronic states, in the DFT code (79 atoms): 12 s on one H100.", "RPBE single point, with a search for lower electronic states, in the DFT code (79 atoms): 12 s on one H100.", "r²SCAN vibrations, for some of the atoms, in the DFT code, 2 runs (79 atoms): 35 to 37 s each on one H100."]}